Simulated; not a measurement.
{"formula": "Sr2Cr2O7", "space_group": "C2/m", "property": "refractive index and optical absorption", "method": {"name": "r²SCAN+U by independent particles, moved to HSE06's gap, without excitons, local fields, phonons or spin–orbit coupling", "program": "dft", "known_error": "We have no test on magnets, and in our tests on 54 other crystals with direct gaps over 1.2 eV, it missed the refractive index measured below the gap by 3% on average."}, "notes": ["HSE06 can hold up moments and open a false gap in a compound that is really a metal, as many with one d electron or a mixed valence are.", "The onsets share the error of HSE06's gap. In our tests on 44 magnetic insulators of 3d metals, HSE06 missed the measured gap, mostly an edge of absorption, by 0.7 eV on average, and was usually too wide.", "The remaining notes are on the crystal's structure and ground state.", "r²SCAN+U can choose the wrong magnetic order, or give one to a crystal that really has none."], "caution": "Some of these results are doubtful; see the notes after them.", "structure": {"cell": {"a": 7.509, "b": 9.755, "c": 4.964, "beta": 100.71}, "sites": [["Sr", "4g", 0, 0.3025, 0], ["Cr", "4i", 0.216, 0, 0.4175], ["O", "2c", 0, 0, 0.5], ["O", "4i", 0.3661, 0, 0.7117], ["O", "8j", 0.2366, 0.1421, 0.2338]], "relaxed_in": "r²SCAN+U (U = 1 eV on Cr)", "starting_structure": "a calculated one from the Alexandria database"}, "values": {"refractive_index_at_long_wavelengths": 2.17, "electronic_permittivity": 4.82, "refractive_index_at_589_nm": 2.75, "refractive_index_at_589_nm_by_polarisation": {"along b": 2.04, "at 23° from c": 2.08, "at 12° from a": 4.13}, "birefringence_at_long_wavelengths": 0.729, "birefringence_at_589_nm": 2.087, "abbe_number": null, "onset_of_direct_absorption_at_1_per_μm_eV": 2.25, "onset_above_band_gap_eV": 0.09, "onset_of_direct_absorption_at_10_per_μm_eV": 2.4, "direct_absorption_at_589_nm_per_μm": 0, "efficiency_of_an_ideal_solar_cell_0.5_μm_thick_by_direct_absorption_percent": 12.2}, "ground_state": {"method": "r²SCAN+U", "program": "dft", "energy_above_hull_meV_per_atom": 110, "magnetic_order": "antiferromagnetic", "kind_of_order_is_decided_in_this_method": false}, "notes_on_the_results": {"notes": ["Every transition is moved up by 1.72 eV, which makes the least direct gap 2.24 eV, as in HSE06. The band gap in HSE06 is 2.16 eV, and without phonons nothing is absorbed between the two.", "The transition across r²SCAN+U's least direct gap is forbidden or nearly so: its Kane energy 2|p|²/m is under 0.01 eV. No transition at that point up to 3.0 eV higher has a mean Kane energy of 1 eV.", "Some polarisation reaches 1 per μm at 2.24 eV, and at 2.33 eV all of them do, a spread of 0.09 eV.", "Up to 9 eV, the mean ε₂, smoothed, has 6 peaks, of which the lowest in energy and the most prominent are 19 at 2.5 eV, 2.1 at 4.7 eV, 4.0 at 5.9 eV and 4.5 at 8.7 eV.", "The mean index doesn't rise from 656 nm to 486, where it is 2.52 and 2.46, so it has no Abbe number.", "The mean indices, the absorption, its onsets and the efficiency are from n and k averaged over the three principal polarisations, whose permittivities are the eigenvalues of the complex tensor. The electronic permittivity is the mean of those eigenvalues in the static limit, and so needn't be the mean index squared.", "Sunlight (AM1.5G) offers 11.3 mA/cm² above the band gap of 2.16 eV, of which a film 500 nm thick on a mirror, with no reflection at its front, absorbs 7.2. With only the radiative loss of a perfect absorber with that gap, a film's efficiency would be 12.2%. That is as uncertain as the absorption near the edge.", "At photon energies where a polarisation has a negative ε₁ and an ε₂ under 0.05, it reflects light and hardly absorbs it, so its k counts as zero in the absorption, the onsets and the efficiency. That holds for a uniform film, and for these smeared lines, which have no far tails. Lines with tails could absorb much of that light, and so could a film of very fine grains, unless all three ε₁ are negative. Counting that k would raise the efficiency from 12.2 to 16.5%.", "The shift exceeds the gap that it corrects, so the strength of the absorption near the edge is uncertain. Where that absorption is strong, the index is uncertain too, even at long wavelengths. In a magnet one shift for all transitions is crude, and those within an ion's own shell, which colour many such crystals, are missing. Its magnetic order, with its orbitals, has less symmetry than the given structure, and so adds to any difference between polarisations. Domains, or warmth, would average that part out.", "The remaining notes are on the crystal's structure and ground state.", "The magnetic order is undecided, since the lowest states are too close to rank with confidence.", "The gap depends on the order: in r²SCAN+U and on the same k-points, another state, with a net moment of 2.0 μB per formula unit, has a gap that is 0.25 eV narrower.", "In its magnetic order, a distortion shifts atoms by up to 0.02 Å, which is averaged out in the structure that is given.", "In our tests on oxides of tetravalent or pentavalent Cr, so narrow a gap in r²SCAN with a U was typically a quarter of HSE06's. So it may be several times too narrow, though the only one that we could set against measurement was too wide."]}, "run_times": {"this_property": ["HSE06 single point with band energies (22 atoms, 3×3×3 k-mesh, bands at 3 k-points, spin-polarised): 9.5 min on 16 vCPUs (AMD EPYC).", "r²SCAN+U single point with independent-particle optics, 2 runs (22 atoms, 160 k-points, spin-polarised): 77 s (1 k-point for the optics, 70 empty bands) and 47 min (113 empty bands) on 16 vCPUs (AMD EPYC).", "Together these used 16 vCPU-hours."]}}